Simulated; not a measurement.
{"formula": "Ag2BiAlS4", "space_group": "Pmn2_1", "property": "lattice thermal conductivity", "of": {"temperature_K": 300}, "method": {"name": "the phonons' Boltzmann equation with three-phonon, four-phonon and isotope scattering, and wave-like tunnelling between branches, on forces from r²SCAN", "program": "The DFT code, phono3py 4.13 and FourPhonon 1.3, with our own scripts for the force constants", "known_error": "In our test of r²SCAN near 300 K on 7 crystals with such strongly damped phonons, it was typically a factor of 1.4 from the measured value, and mostly too low."}, "notes": ["The crystal is taken as perfectly ordered, and any mixing of its elements on one kind of site, as in a solid solution, would usually lower the conductivity, and greatly if their masses differ widely.", "The conductivity is a mean over directions, for the perfect lattice as it is at 0 K, whether or not that survives to this temperature.", "The force constants were fitted to the forces in 86 randomly displaced supercells, with Born charges found by perturbation theory with r²SCAN.", "The strongest bonds set the cubic forces' share, which says little of a loosely held atom.", "The carriers' medians are weighted by the heat that each mode carries, and that of the free path needn't be the product of the other two. These medians follow whichever modes still carry the heat, so more scattering can raise them.", "The carriers' speed along a direction is only its part that way, and the figures that name no direction are of the mean.", "Branches are counted from the lowest at each wavevector.", "The phonons' mesh has 567 wavevectors, and a listed mode's share of the heat is that of all its equivalent wavevectors together. The modes nearest Γ also stand for the longer waves that the mesh misses, so their shares, and those of the lowest frequencies, depend on the mesh. The four-phonon rates are sampled at random, so the lifetime and share of a mode that is scattered mostly that way can be far off.", "Tunnelling between branches is in the conductivity, and is left out of the shares of the heat and of the medians.", "Wavevectors q are in the reciprocal axes of the conventional cell.", "The vibrations are calculated without spin–orbit coupling, which can shift them with such heavy atoms.", "The remaining notes are on the crystal's structure and ground state.", "r²SCAN puts Cu's and Ag's filled d levels too high, so such a compound's gap is typically 0.6 to 1.1 eV too narrow, and can close.", "With spin–orbit coupling a gap in r²SCAN is usually too narrow, so it needn't be nearer the real one than the gap without."], "caution": "Some of these results are doubtful; see the notes after them.", "structure": {"cell": {"a": 8.925, "b": 6.715, "c": 6.375}, "sites": [["Ag", "4b", 0.2522, 0.1902, 0], ["Bi", "2a", 0, 0.2893, 0.4774], ["Al", "2a", 0, 0.6643, 0.9981], ["S", "2a", 0, 0.3439, 0.8862], ["S", "2a", 0, 0.6601, 0.3584], ["S", "4b", 0.2065, 0.8218, 0.8936]], "relaxed_in": "r²SCAN", "starting_structure": "a calculated one from the Alexandria database"}, "values": {"conductivity_W_per_m_K": 0.68, "conductivity_by_axis_W_per_m_K": {"a": 0.97, "b": 0.47, "c": 0.59}, "isotopically_pure_conductivity_W_per_m_K": 0.68, "conductivity_in_100_nm_grains_W_per_m_K": 0.56, "conductivity_by_axis_within_one_100_nm_grain_W_per_m_K": {"a": 0.85, "b": 0.38, "c": 0.47}, "frequency_below_which_heat_is_carried_in_100_nm_grains_cm-1": {"50%": 28, "90%": 180}, "percent_of_heat_by_the_lowest_three_branches_in_100_nm_grains": 57, "lattice_thermal_diffusivity_mm2_per_s": 0.43, "isochoric_heat_capacity_MJ_per_m3_K": 1.59, "heat_carriers": {"median_free_path_nm": 14, "median_speed_km_per_s": 1.5, "median_lifetime_ps": 9.9, "percent_of_heat_capacity_that_carries_half_the_heat": 0.51}, "heat_carriers_along_the_best_direction": {"median_speed_km_per_s": 1.4, "median_lifetime_ps": 6.7, "percent_of_heat_capacity_that_carries_half_the_heat": 0.59}, "heat_carriers_along_the_worst_direction": {"median_speed_km_per_s": 0.99, "median_lifetime_ps": 13, "percent_of_heat_capacity_that_carries_half_the_heat": 0.2}, "frequency_below_which_heat_is_carried_cm-1": {"50%": 23, "90%": 166}, "percent_of_heat_by_frequency_cm-1": {"0 to 25": 56, "25 to 50": 19, "50 to 75": 7, "75 to 100": 2, "100 to 125": 0, "125 to 150": 3, "150 to 175": 5, "175 to 200": 3, "200 to 225": 1, "over 225": 5}, "percent_of_heat_by_branch": {"1": 22, "2": 23, "3": 21, "4": 1, "5": 1, "6": 1, "7 to 48": 30}, "modes_that_carry_the_most_heat": [{"branch": 3, "at": "q = (0, 0, 1/9)", "equivalent_wavevectors": 2, "frequency_cm-1": 22, "speed_km_per_s": 3.5, "lifetime_ps": 30, "percent_of_heat": 5.4}, {"branch": 3, "at": "q = (1/7, 0, 0)", "equivalent_wavevectors": 2, "frequency_cm-1": 24, "speed_km_per_s": 3.9, "lifetime_ps": 17, "percent_of_heat": 3.5}, {"branch": 3, "at": "q = (0, 1/9, 0)", "equivalent_wavevectors": 2, "frequency_cm-1": 17, "speed_km_per_s": 2.7, "lifetime_ps": 30, "percent_of_heat": 3.1}, {"branch": 2, "at": "q = (0, 1/9, 1/9)", "equivalent_wavevectors": 4, "frequency_cm-1": 14, "speed_km_per_s": 1.8, "lifetime_ps": 40, "percent_of_heat": 3.1}, {"branch": 1, "at": "q = (1/7, 0, 0)", "equivalent_wavevectors": 2, "frequency_cm-1": 9, "speed_km_per_s": 1.7, "lifetime_ps": 62, "percent_of_heat": 2.5}, {"branch": 2, "at": "q = (0, 1/9, 0)", "equivalent_wavevectors": 2, "frequency_cm-1": 9, "speed_km_per_s": 1.5, "lifetime_ps": 77, "percent_of_heat": 2.5}, {"branch": 1, "at": "q = (0, 1/9, 1/9)", "equivalent_wavevectors": 4, "frequency_cm-1": 13, "speed_km_per_s": 1.5, "lifetime_ps": 39, "percent_of_heat": 2.1}, {"branch": 3, "at": "q = (1/7, 0, 1/9)", "equivalent_wavevectors": 4, "frequency_cm-1": 30, "speed_km_per_s": 3.0, "lifetime_ps": 9.7, "percent_of_heat": 2.1}], "heat_capacity_weighted_anharmonic_linewidth_percent_of_frequency": 5.5, "cubic_forces_at_classical_thermal_displacements_percent_of_harmonic": 23, "four_phonon_percent_of_heat_carrying_phonons_scattering": 25, "tunnelling_percent_of_conductivity": 26}, "ground_state": {"method": "r²SCAN", "program": "dft", "energy_above_hull_meV_per_atom": 56, "magnetic_order": "none"}, "notes_on_the_results": {"notes": ["The conductivity would be 29% higher without four-phonon scattering, and unchanged in the relaxation-time approximation.", "Our own correction for the longest sound waves, which phono3py's mesh samples poorly, gives 12% of the conductivity.", "The grains' walls are taken to scatter every phonon. The conductivity in grains includes 0.18 W/(m K) of tunnelling, which was calculated again with the walls' scattering added to the modes' widths. The values by axis within one grain include tunnelling.", "Tunnelling isn't calculated again for the mean values without four-phonon scattering and with one isotope of each element, but is held at 0.18 W/(m K).", "By the fitted force constants, the lowest optical mode at Γ is 33 cm⁻¹, moving the atoms mostly along a, with 84% of its kinetic energy on Ag and 14% on S; and the lowest mode of the waves that double the cell, at q = (0, 0, 1/2), is 20 cm⁻¹, with 62% of its kinetic energy on Bi, 19% on Ag and 16% on S. Under 40 cm⁻¹ the fit can be off by tens of cm⁻¹, and can hide a weak instability. A mode can be low because its atoms are heavy, so these shares needn't show which atom is held most loosely.", "At 300 K its phonons are strongly damped. Heat then also shifts their frequencies, which is left out, and can change the value by a third or more.", "A separate calculation of its harmonic spectrum, by frozen waves, found no imaginary mode at its own wavevectors."]}, "run_times": {"this_property": ["Drawing of randomly displaced supercells: 1 s on 4 vCPUs (Intel Xeon).", "r²SCAN single point, 90 runs: from 8 s (64 atoms, 4 k-points) to 33 s (80 atoms, 12 k-points) on 16 vCPUs (AMD EPYC), summing to 24 min.", "r²SCAN DFPT permittivity and Born charges with their ground state (16 atoms, 36 k-points, 245-point k-mesh for the density and further k-points of its own for the field's response): 2.3 min on 16 vCPUs (AMD EPYC).", "phono3py and FourPhonon, phonon Boltzmann transport with three-phonon scattering and randomly sampled four-phonon processes, after a fit of force constants to given forces (16 atoms, 567 three-phonon q-points): 4.6 min on 16 vCPUs (AMD EPYC).", "Together these used 8.3 vCPU-hours."]}}